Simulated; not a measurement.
{"material": "amorphous Zr₄₄La₂₂Si₂₀Hf₁₄ oxide", "nominal_atomic_percent": {"Hf": 4.84, "La": 7.61, "O": 65.4, "Si": 6.92, "Zr": 15.22}, "how_its_cells_were_made": "The learned potential PET-MAD-S 1.6 cooled 6 melts of about 102 atoms (starting temperature 3400 to 4300 K) at 76 to 95 K/ps, with its pressure corrected to DFT's, to 45% of their starting temperature, and then to 300 K in a few ps. VASP, in r²SCAN+rVV10 without spin, then relaxed each glass's atoms and volume at 0 K. Springs kept the hot anions from pairing. So fast a quench leaves more disorder than a real glass has, and the composition may really crystallise or unmix.", "cell": "Number 3 of 6. One cell's values scatter about the glass's.", "atoms_in_the_cell": {"Hf": 5, "La": 8, "O": 66, "Si": 7, "Zr": 15}, "structure": {"method": "A learned potential's quench, last relaxed in r²SCAN+rVV10 by our DFT code.", "cubic_cell_side_angstrom": 11.087, "positions_angstrom": {"Hf": [[8.51, 9.13, 9.19], [8.35, 8.0, 5.46], [1.9, 3.56, 9.32], [4.31, 1.94, 7.67], [10.46, 9.92, 6.78]], "La": [[3.42, 9.86, 5.94], [2.42, 5.3, 1.17], [10.05, 10.24, 3.49], [1.53, 10.99, 9.26], [9.81, 4.91, 7.69], [10.61, 4.83, 3.45], [2.12, 7.15, 8.29], [4.34, 1.65, 0.41]], "O": [[10.38, 0.44, 5.63], [0.77, 0.98, 2.52], [1.21, 9.66, 7.41], [2.03, 2.03, 7.78], [1.22, 7.22, 0.24], [2.62, 8.91, 9.91], [1.54, 5.03, 5.01], [5.6, 3.47, 4.51], [5.84, 10.27, 6.84], [5.97, 8.22, 1.86], [4.12, 6.08, 4.76], [7.36, 5.81, 1.63], [4.58, 5.82, 1.83], [9.9, 5.78, 1.32], [2.41, 2.05, 4.35], [3.88, 2.95, 9.53], [6.3, 4.38, 10.73], [3.26, 8.38, 1.41], [9.65, 3.03, 1.47], [0.69, 4.1, 10.77], [9.41, 10.92, 8.29], [10.03, 8.77, 1.47], [4.94, 10.5, 0.1], [8.58, 3.78, 4.28], [8.87, 1.23, 3.48], [1.17, 3.72, 2.27], [10.82, 3.25, 5.48], [2.22, 6.77, 3.26], [6.7, 5.71, 4.27], [4.61, 9.18, 3.89], [9.23, 6.05, 5.33], [1.8, 1.79, 10.69], [1.72, 10.49, 4.38], [4.32, 3.2, 2.21], [3.48, 0.51, 2.64], [7.36, 10.6, 9.77], [9.16, 2.63, 7.62], [7.21, 3.21, 1.87], [8.48, 7.95, 3.49], [10.06, 0.31, 0.71], [6.53, 8.34, 8.85], [7.42, 4.73, 6.51], [7.68, 10.25, 1.93], [2.28, 7.45, 5.95], [5.13, 6.15, 7.87], [10.47, 9.28, 10.05], [5.87, 1.18, 8.83], [1.08, 4.45, 7.73], [9.13, 5.17, 9.88], [10.32, 8.74, 5.22], [11.01, 6.73, 8.79], [3.06, 5.29, 9.78], [6.0, 0.26, 4.27], [6.5, 7.56, 6.26], [8.16, 2.17, 10.58], [4.22, 1.17, 5.86], [7.97, 9.99, 5.25], [1.17, 9.92, 0.67], [4.26, 8.53, 7.8], [8.49, 7.73, 10.68], [5.69, 3.53, 7.78], [6.01, 1.12, 1.93], [7.44, 1.21, 6.35], [3.61, 3.83, 6.53], [9.04, 8.41, 7.41], [3.67, 0.09, 8.47]], "Si": [[2.48, 6.33, 4.82], [5.66, 7.71, 7.62], [2.12, 8.6, 0.33], [7.96, 5.05, 5.04], [2.03, 0.68, 3.47], [10.61, 9.89, 0.46], [6.74, 10.96, 5.7]], "Zr": [[4.26, 7.51, 2.91], [8.09, 1.33, 1.6], [5.93, 4.52, 2.6], [0.38, 2.37, 1.05], [1.68, 3.21, 6.04], [10.32, 6.76, 10.68], [8.32, 4.35, 0.46], [7.93, 7.8, 1.64], [5.35, 4.84, 6.05], [5.37, 10.23, 9.19], [5.67, 10.22, 2.3], [4.62, 1.83, 3.92], [9.16, 2.02, 5.46], [5.07, 4.64, 9.32], [7.97, 1.37, 8.74]]}}, "density": {"method": "The volume that VASP's r²SCAN+rVV10 gave after the learned potential's quench.", "known_error": "It was 4% from the measured density (root mean square) in 45 oxide glasses and dense films.", "g_per_cm3": 5.63}, "thermal_conductivity": {"method": "Calculated by the harmonic theory of Allen and Feldman, in r²SCAN+rVV10 without spin, by our plane-wave PAW DFT code. That relaxed the cell's atoms again at its volume, to 0.003 eV/Å, and found its force constants by perturbation theory, at 500 eV and Γ. They were interpolated to 4×4×4 wavevectors, with the long-ranged forces of the Born charges. A mode's diffusivity sums its couplings to the others by the heat flux, and we gave that sum's delta function a Gaussian's standard deviation of 1.1 meV, which is four spacings of the lower half of the modes. The modes have Bose–Einstein statistics, and the structure is frozen at every temperature. Anharmonicity, the long free paths of sound waves, any electrons' heat and a film's interfaces are left out.", "known_error": "It usually reads low, and it failed its check on films. For about 55 bulk oxide glasses at room temperature, it gave a median 0.8 of the measured value, and 0.65 to 1.1 for eight in ten. About a quarter of those were measured as diffusivities, which we multiplied by our own heat capacities. For 19 oxide and nitride films the median was 0.8 too, but that range was 0.5 to 1.6, and it predicted the changes between one laboratory's films no better than assuming none. In–Zn and In–Ga–Zn oxides read 0.45 to 0.75, and no oxide of Hf or Zr could be checked. Other temperatures are nearly unchecked, and the cold values can be much lower still, as Si₃N₄'s was at 100 K.", "at_300_k_w_per_m_k": 0.785, "along_x_y_and_z_at_300_k_w_per_m_k": [0.774, 0.801, 0.779], "by_temperature_w_per_m_k": {"100 K": 0.402, "150 K": 0.552, "200 K": 0.658, "250 K": 0.732, "300 K": 0.785, "400 K": 0.849, "500 K": 0.885, "600 K": 0.907}}, "dielectric_response": {"method": "Perturbation theory in r²SCAN+rVV10 by our DFT code, on a shifted 2×2×2 mesh, with the ions' part from the harmonic modes at Γ. One soft mode can dominate that part in a cell.", "known_error": "These weren't themselves checked against measurements. In 356 oxide cells both constants were a median 2% above those of a method in VASP, whose static constant erred by about 25% against measured oxides. That one was 1.6 to 1.8 times too high for five of nine films with much La or Zr, and only 0.4 to 0.6 of the four highest measured constants, those of Nb₂O₅, SrTa₂O₆, LaLuO₃ and a bismuth borate.", "electronic_dielectric_constant": 4.0, "static_dielectric_constant": 22.4, "mean_born_charges_e": {"Hf": 4.59, "La": 4.22, "O": -2.35, "Si": 3.34, "Zr": 5.0}}, "run_times": ["r²SCAN+rVV10 relaxation, perturbation theory with a field and Allen–Feldman sums in our DFT code (101 atoms): 636 s on 16 vCPUs (AMD EPYC)."]}